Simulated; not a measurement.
{"formula": "RbKPdS2", "space_group": "Imm2", "property": "effective masses", "method": {"name": "r²SCAN+rVV10 without spin–orbit coupling or phonons, as the bare bands' conductivity masses, averaged over each edge's carriers at 300 K", "program": "The DFT code and BoltzTraP2 26.3.1"}, "notes": ["A carrier's mass is the harmonic mean over directions.", "The distance to the next band is the least at one k-point, among the states within 0.1 eV of the edge.", "Coordinates of k are in the reciprocal axes of the conventional cell.", "The remaining notes are on the crystal's structure and ground state.", "The gap in r²SCAN+rVV10 is typically 20 to 30% too narrow, by our tests."], "caution": "Some of these results are doubtful; see the notes after them.", "values": {"electron_mass_mₑ": 0.86, "electron_masses_by_direction_mₑ": {"along a": 0.46, "along b": 0.78, "along c": 17}, "electron_density_of_states_mass_mₑ": 3.4, "effective_density_of_conduction_states_at_300_K_per_cm3": 1.5e+20, "conduction_bottom_at": "near k = (0.26, 0.51, 0)", "distance_to_the_next_conduction_band_eV": 2.58, "hole_mass_mₑ": 1.6, "hole_masses_by_direction_mₑ": {"along a": 0.71, "along b": 2.2, "along c": 27}, "hole_density_of_states_mass_mₑ": 5.8, "effective_density_of_valence_states_at_300_K_per_cm3": 3.5e+20, "valence_top_at": "Γ", "distance_to_the_next_valence_band_eV": 0.46}, "structure": {"cell": {"a": 3.62, "b": 7.207, "c": 9.52}, "sites": [["Rb", "2a", 0, 0, 0], ["K", "2a", 0, 0, 0.382], ["Pd", "2b", 0, 0.5, 0.1892], ["S", "4d", 0, 0.2145, 0.6897]], "relaxed_in": "r²SCAN+rVV10", "starting_structure": "a calculated one from the Open Quantum Materials Database"}, "ground_state": {"method": "r²SCAN+rVV10", "program": "dft", "energy_above_hull_meV_per_atom": 7, "magnetic_order": "none"}, "notes_on_the_results": {"notes": ["HSE06 puts the valence top near k = (0.48, 0, 0), so the holes' masses may differ from these.", "The gap of these bands, 1.32 eV, is well under HSE06's with spin–orbit coupling, 2.25, so their edges may be other states than the real ones, or have other shapes."], "on_the_method": {"known_error": "These bands' gap is far from HSE06's, which our tests don't cover, and a light band's mass can then be off by a factor of two or more."}}, "run_times": {"this_property": ["r²SCAN+rVV10 single point with band energies, 3 runs (5 atoms, 80 k-points): from 8 s (bands at 1 k-point) to 11 s (bands at 113 k-points) on 4 vCPUs (Intel Xeon), summing to 30 s.", "r²SCAN+rVV10 single point with band energies, 4 runs (5 atoms, 80 k-points): from 6 s (bands at 264 k-points) to 10 s (bands at 320 k-points) on 16 vCPUs (AMD EPYC), summing to 33 s.", "BoltzTraP2, band interpolation and Boltzmann transport (5 atoms, 2 bands, 698 irreducible k-points): 29 s on 4 vCPUs (Intel Xeon).", "Together these used 13 vCPU-minutes."]}}